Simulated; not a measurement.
{"formula": "AgMg2InS4", "space_group": "Cm", "property": "spontaneous polarisation and its reversal", "method": {"name": "r²SCAN, by the Berry phase along a path from a relaxed non-polar structure, at 0 K", "program": "The DFT code, with our own scripts for that structure, the path, the branch and the barrier", "known_error": "The error of these figures isn't known, since our tests against measurement counted no such run."}, "notes": ["Of six far references that were found, DFT was given only the two that a learned potential, PET-OMat, chose after relaxing each itself. No value here is the potential's.", "References were sought only in the crystal's primitive cell. An antipolar order that needs a larger cell wasn't tried, and could lie far lower, even below the crystal.", "The search can miss a real ferroelectric, as in our tests it did NaNO₂, which reverses by turning its groups.", "The remaining notes are on the crystal's structure and ground state.", "r²SCAN puts Cu's and Ag's filled d levels too high, so such a compound's gap is typically 0.6 to 1.1 eV too narrow, and can close."], "caution": "Some of these results are doubtful; see the notes after them.", "structure": {"cell": {"a": 14.794, "b": 4.067, "c": 7.064, "beta": 117.36}, "sites": [["Ag", "2a", 0, 0, 0], ["Mg", "2a", 0.2298, 0, 0.5718], ["Mg", "2a", 0.7373, 0, 0.086], ["In", "2a", 0.4774, 0, 0.513], ["S", "2a", 0.1899, 0, 0.1998], ["S", "2a", 0.4143, 0, 0.7735], ["S", "2a", 0.6698, 0, 0.6888], ["S", "2a", 0.9283, 0, 0.2777]], "relaxed_in": "r²SCAN", "starting_structure": "a calculated one, made by putting other elements into a structure from the Materials Project or the Crystallography Open Database and relaxing it with the learned potential PET-OMat"}, "values": {"spontaneous_polarisation_μC_per_cm2": null, "switching_barrier_upper_bound_meV_per_atom": null, "polar_well_depth_upper_bound_meV_per_atom": null, "ideal_switching_field_upper_bound_MV_per_cm": null}, "ground_state": {"method": "r²SCAN", "program": "dft", "energy_above_hull_meV_per_atom": 37, "magnetic_order": "none"}, "notes_on_the_results": {"notes": ["This run failed a check, so its figures are only in these notes, as calculated, and aren't given as values. The route that was found is so long and so high that it says little of the crystal's own polarisation.", "The polarisation came out as 51.9 μC/cm², along [0.93 0 1]. The polarisation is the change from the reference, a non-polar structure halfway to the reversed crystal, on the one branch that the Berry phase follows over 11 points of a path from there to the crystal, which are interpolated and not relaxed. It is the charge that this route carries, and one that moves other atoms, or turns whole molecules, can give another size or the opposite sign.", "Relaxed with its symmetry held, the reference has space group Cmmm, and came out 9.0 meV per atom above the crystal.", "With its own axes and origin, it has a = 7.57 Å, b = 10.657 Å and c = 3.749 Å, with Ag at 2a (0, 0, 0), Mg at 4f (0.25, 0.25, 0.5), In at 2b (0.5, 0, 0), S at 4h (0.2599, 0, 0.5) and S at 4i (0, 0.2528, 0).", "From the reference to the crystal, the crystal's sites move along the polarisation by Ag +0.95, Mg1 +0.73, Mg2 +0.83, In +0.67, S1 +0.13, S2 −0.12, S3 −0.06 and S4 +0.05 Å, measured from the mean of the S atoms. The largest shift in any direction is 1.17 Å, of Ag.", "Barrier to reversal: at most 127 meV per atom, at 45% of the way from the crystal to the reference. The points between the two are interpolated and not relaxed, so the hump may be far smaller or absent on a better path, and another route could be easier. Without the hump, the barrier would be the reference's own height.", "Ideal switching field: at most 90.4 MV/cm, from the path's steepest slope of the energy against the polarisation, with the whole crystal turning over at once. Real crystals switch at far lower fields, by moving the walls between domains, if they don't break down first.", "The path has a gap at every point that was calculated, and the reference's is 0.27 eV.", "Another reference, in space group I4/mmm, lies 32.0 meV per atom above the crystal. It gives no polarisation, since it has no gap, or one under 0.15 eV, in r²SCAN (whose gaps are usually too narrow).", "The search found only far references, which take a large shear, or a shift of over 1.2 Å for some atom or 0.56 Å as a root mean square. A real crystal may well not switch by so long a route."]}, "run_times": {"this_property": ["The learned potential PET-OMat, screening of polarisation-switching paths (8 atoms, 6 paths): 17 s on 4 vCPUs (Intel Xeon).", "r²SCAN relaxation, 3 runs (8 atoms): from 12 s (245 k-points, 6 steps) to 23 s (600 k-points, 5 steps) on 16 vCPUs (Intel Xeon), summing to 48 s.", "r²SCAN relaxation, 2 runs (8 atoms): 25 s (120 k-points, 6 steps) and 27 s (48 k-points, 11 steps) on 4 vCPUs (Intel Xeon).", "r²SCAN single point, 2 runs (8 atoms): 19 s (250 k-points) and 24 s (600 k-points) on 4 vCPUs (Intel Xeon).", "r²SCAN single point with band energies, 2 runs (8 atoms, 144 k-points): 10 s (bands at 8 k-points) and 24 s (bands at 150 k-points) on 4 vCPUs (Intel Xeon).", "r²SCAN single point with Berry-phase polarisation (8 atoms, 500 k-points): 19 s on 4 vCPUs (Intel Xeon).", "r²SCAN single point with Berry-phase polarisation, 10 runs (8 atoms, 500 k-points): 11 to 39 s each on 16 vCPUs, summing to 4.1 min.", "Together these used 89 vCPU-minutes."]}}